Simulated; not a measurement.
{"formula": "Ti6RhIr", "space_group": "Cmmm", "property": "altermagnetism and spin splitting", "method": {"name": "r²SCAN", "program": "dft", "known_error": "Its classing of a given order agreed with a second analysis for all 137 antiferromagnets in our tests, so it is as sure as the calculated order and structure."}, "notes": ["The values leave out spin–orbit coupling.", "The remaining notes are on the crystal's structure and ground state.", "r²SCAN can give a metal moments that are too large, or that the real one lacks, and can choose the wrong order."], "values": {"is_altermagnet": false, "largest_spin_moment_within_a_sphere_μB": 1.15}, "structure": {"cell": {"a": 6.234, "b": 9.043, "c": 4.448}, "sites": [["Ti", "4e", 0.25, 0.25, 0], ["Ti", "4h", 0.2504, 0, 0.5], ["Ti", "4j", 0, 0.2514, 0.5], ["Rh", "2a", 0, 0, 0], ["Ir", "2b", 0.5, 0, 0]], "relaxed_in": "r²SCAN", "starting_structure": "a calculated one from the Alexandria database"}, "ground_state": {"method": "r²SCAN", "program": "dft", "energy_above_hull_meV_per_atom": 49, "magnetic_order": "antiferromagnetic"}, "notes_on_the_results": {"notes": ["In the calculated order, spins are opposed in all of the Ti3–Ti3 pairs at 3.12 Å and in none at 4.45 Å. An element's sites are numbered as they come in the structure. The real crystal's pattern can be another.", "It isn't an altermagnet, since an inversion takes one spin's atoms to the other's, which makes the two spins' bands the same at every k-point. None of the orders that were searched is one."]}}